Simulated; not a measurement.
{"formula": "Sr6MnN5", "space_group": "P6_3/mcm", "property": "electric field gradients and quadrupole couplings", "method": {"name": "r²SCAN", "program": "dft", "known_error": "In our tests on 74 crystals, none a known magnet or with a U, 83 quadrupole couplings lay typically 10% from the measured ones, but small ones can be far off, and in four salts with nearly degenerate d orbitals Fe's Mössbauer splittings were mostly 1.6 to 3 times too large."}, "notes": ["The gradients are for atoms at rest. Vzz is the tensor's principal value of largest size. A coupling is the size of eQVzz/h, for the isotope's tabulated quadrupole moment Q (Stone, IAEA, INDC(NDS)-0833, 2021). A site's number counts its element's sites in the structure's order.", "The gradients are those of the magnetic state, whose order, uneven filling of the orbitals or slight distortion can give a site a gradient or an asymmetry that the structure's symmetry forbids. Where it makes a site's atoms differ, the largest is given. An NQR line leaves out the hyperfine field of that order, which would split it.", "The remaining notes are on the crystal's structure and ground state.", "r²SCAN can choose the wrong magnetic order, or give one to a crystal that really has none."], "caution": "The crystal's structure or ground state is in some doubt; see the notes after the results.", "structure": {"cell": {"a": 6.593, "c": 13.14}, "sites": [["Sr", "12k", 0.3943, 0, 0.1202], ["Mn", "2a", 0, 0, 0.25], ["N", "4d", "1/3", "2/3", 0], ["N", "6g", 0.7293, 0, 0.25]], "relaxed_in": "r²SCAN", "starting_structure": "a guess, made by putting other elements into another crystal's structure, and relaxing or resizing it with learned potentials"}, "values": {"sites": {"Sr": {"Vzz_1e21_V_per_m2": 8.89, "asymmetry": 0.2, "isotope": "87Sr", "quadrupole_coupling_size_MHz": 65.5, "highest_NQR_line_MHz": 10.9}, "Mn": {"Vzz_1e21_V_per_m2": -1.21, "asymmetry": 0.0, "Vzz_axis": "along c", "isotope": "55Mn", "quadrupole_coupling_size_MHz": 9.65, "highest_NQR_line_MHz": 2.89}, "N1": {"Vzz_1e21_V_per_m2": -0.72, "asymmetry": 0.01, "isotope": "14N", "quadrupole_coupling_size_MHz": 0.355, "highest_NQR_line_MHz": 0.267}, "N2": {"Vzz_1e21_V_per_m2": 0.99, "asymmetry": 0.27, "isotope": "14N", "quadrupole_coupling_size_MHz": 0.488, "highest_NQR_line_MHz": 0.398}}}, "ground_state": {"method": "r²SCAN", "program": "dft", "energy_above_hull_meV_per_atom": 11, "magnetic_order": "antiferromagnetic"}, "notes_on_the_results": {"notes": ["By Löwdin's projections, Mn's d orbitals hold 5.53 electrons, and dxy + dx²−y² − (dxz + dyz)/2 − dz² is −0.74, with z along the axis of Vzz. These counts move charge from anions to cations, so they compare only between sites with like neighbours, and to about 0.03 electron. A positive imbalance makes Vzz more positive, but uneven p orbitals, which aren't counted, often outweigh it.", "The remaining notes are on the crystal's structure and ground state.", "Without a U, the gap in r²SCAN of a compound with moments on an open d shell can be several times too narrow."]}, "run_times": {"this_property": ["r²SCAN single point with electric field gradients (48 atoms, 54 k-points, spin-polarised): 60 s on 16 vCPUs (AMD EPYC).", "r²SCAN single point (48 atoms, 54 k-points, spin-polarised): 89 s on 16 vCPUs (AMD EPYC).", "Together these used 40 vCPU-minutes."]}}